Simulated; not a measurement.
{"formula": "Ca2Ce3PuN6", "space_group": "C2/m", "property": "magnetic ground state among collinear orders", "method": {"name": "r²SCAN", "program": "dft", "known_error": "On compounds of Ce, Yb and the actinides in our tests, it told rightly whether a magnet has a net moment or is an antiferromagnet in 29 of 41, and gave moments to 30 of 43 that have no magnetic order."}, "notes": ["The moments are spins alone, and a site's is that within a sphere whose radius is about 0.4 of its atom's shortest bond.", "A label such as Ce1 counts that element's sites, in the structure's order.", "The values with spin–orbit coupling rest on a further run, with no atom moved and the spins started along c. All the others leave it out. A small change in an actinide's spin doesn't show that the coupling matters little.", "The polarisation is averaged over about 0.1 eV.", "r²SCAN leaves the 4f electron of trivalent Ce at the Fermi level, which can make an insulator a metal. A partly filled 4f shell has several states in r²SCAN, and a calculation can end in one that is up to 0.1 eV per atom above the lowest.", "A partly filled 5f shell has several states in r²SCAN, and a calculation can end in one that is up to 0.1 eV per atom above the lowest, with another gap and another ranking of the magnetic orders. In our tests, r²SCAN's volumes for metals with moments on plutonium ran from 6% too small to 10% too large.", "The moments on plutonium are the spins alone, without the orbital moment, which opposes the spin and is usually as large or larger. The real moments on plutonium, and their order, may be quite different, and in many such metals they vanish. With five 5f electrons plutonium's real moment is about 1 μB at most, and with six it is zero, so a larger spin here doesn't mean a larger real moment.", "The fillings of the 5f orbitals in these states weren't compared, so some of the difference between them may not be a coupling of the spins.", "r²SCAN can give a metal moments that are too large, or that the real one lacks, and can choose the wrong order.", "The moment on Ce is the spin alone, without the orbital moment, which opposes the spin and is usually larger."], "caution": "Some of these results are doubtful; see the notes after them.", "structure": {"cell": {"a": 6.166, "b": 10.673, "c": 6.133, "beta": 109.52}, "sites": [["Ca", "4g", 0, 0.1663, 0], ["Ce", "2c", 0, 0, 0.5], ["Ce", "4h", 0, 0.3325, 0.5], ["Pu", "2b", 0, 0.5, 0], ["N", "4i", 0.272, 0, 0.263], ["N", "8j", 0.245, 0.3426, 0.2625]], "relaxed_in": "r²SCAN", "starting_structure": "a calculated one from the Alexandria database"}, "values": {"magnetic_order": "ferromagnetic", "kind_of_order_is_decided_in_this_method": true, "net_moment_μB_per_formula_unit": 6.0, "magnetisation_T": 0.37, "site_moments_μB": {"Ce1": 0.39, "Ce2": 0.41, "Pu": 4.14, "N1": -0.07, "N2": -0.07}, "spin_polarisation_at_fermi_level_percent": 99, "with_spin_orbit": {"sizes_of_spin_moments_μB": {"Ce": 0.42, "Pu": 3.89}, "net_spin_moment_μB_per_formula_unit": 5.82}, "without_it_on_the_same_k_points": {"sizes_of_spin_moments_μB": {"Ce": 0.41, "Pu": 4.14}, "net_spin_moment_μB_per_formula_unit": 6.0}, "list_of_orders": [{"order": "parallel spins", "energy_meV_per_magnetic_atom": 0}, {"order": "spins opposed in all of the Pu–Pu pairs at 6.13 Å, none at 6.16 Å and half of the Ce1–Pu pairs at 3.55 Å", "energy_meV_per_magnetic_atom": 41}, {"order": "parallel spins with the moments on Ce reversed", "energy_meV_per_magnetic_atom": 55}]}, "ground_state": {"method": "r²SCAN", "program": "dft", "energy_above_hull_meV_per_atom": 14}, "notes_on_the_results": {"notes": ["By their coarse meshes of k-points, the list's energies can be several meV off.", "This is the lowest state found from 18 collinear starts. The list's distances and energies, per Pu, are from rougher runs with fewer k-points, on the structure relaxed from parallel spins. With the full k-points, and relaxed only where that promised a gain, the best other state lies 41 meV per Pu higher. The list leaves out further states, from +55 up.", "The minority spin has a gap of 1.46 eV, with the Fermi level within 0.05 eV of its upper edge. DFT can miss strong correlation in the 5f bands of plutonium, so the real states at the Fermi level may be quite different."]}}